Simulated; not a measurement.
{"formula": "Nd2Zr2O7", "space_group": "Fd-3m", "property": "the electronic and static permittivities, Born charges and optical vibrations at Γ", "method": {"name": "the dielectric response, starting from the crystal as relaxed in B3LYP", "program": "our DFT code", "run_in": "B3LYP", "by_quantity": ["birefringence: B3LYP, of the electrons alone, at long wavelengths; in size", "refractive index: B3LYP, of the electrons alone, at long wavelengths"], "in_general": "Perturbation theory gives the electronic permittivity and, except in most magnets, the Born charges. Where it can't take the ground state's functional, another stands in. Harmonic vibrations give the ions' part. Against measurements, r²SCAN's electronic permittivity was typically 5% off (HSE06's 2%), at worst 31% high or 66% low, and the top frequency 3%. Across 120 crystals, r²SCAN's static permittivity was typically 4% off below 20, and 21% above. Our DFT code gives the electrons' response and force constants. A repeat uses VASP. Our own scripts take slopes where runs give only forces or Berry phases, impose symmetry and sum rules, find the modes, and apply Gonze and Lee's formulas.", "caveats": ["Our DFT code calculated the response to a field and the vibrations at Γ by perturbation theory in B3LYP, for the relaxed crystal. The force constants come from a coarser k-mesh than usual, and are corrected by the change that r²SCAN shows between the two. The field's k-mesh was a little too coarse. So the response is corrected by two thirds of the change that r²SCAN shows from that mesh to a converged one, since HSE06's electronic permittivity changed by about that share in our tests.", "Our PAW files hold the 4f electrons of Nd in the core, as those of a trivalent ion, so its 4f moments and levels are left out unless a method treats that shell by name."]}, "structure": {"origin_choice": 2, "cell": {"a": 10.783}, "sites": [["Nd", "16c", 0, 0, 0], ["Zr", "16d", 0.5, 0.5, 0.5], ["O", "8a", 0.125, 0.125, 0.125], ["O", "48f", 0.4167, 0.125, 0.125]], "relaxed_in": "B3LYP", "starting_structure": "a measured one from the Crystallography Open Database"}, "values": {"electronic_permittivity": 4.15, "static_permittivity": 36.4, "refractive_index": 2.038, "birefringence": 0, "lowest_optical_vibration_at_Γ_in_cm⁻¹": 31, "highest_vibration_at_Γ_without_the_longitudinal_shift_in_cm⁻¹": 747, "highest_vibration_at_Γ_with_the_longitudinal_shift_in_cm⁻¹": 747}, "notes_on_the_results": {"notes": ["Our DFT code calculated the response to a field and the vibrations at Γ by perturbation theory in B3LYP, for the relaxed crystal. The force constants come from a coarser k-mesh than usual, and are corrected by the change that r²SCAN shows between the two. The field's k-mesh was a little too coarse. So the response is corrected by two thirds of the change that r²SCAN shows from that mesh to a converged one, since HSE06's electronic permittivity changed by about that share in our tests. Uncorrected, its mean is 4.08.", "Electronic permittivity ε∞, with the ions held: 4.15. Well below the gap and above the vibrations, the mean gives a refractive index of 2.038.", "Born charges in e, as means over directions: Nd +4.03, Zr +5.53 (principal values +4.86, +5.87 and +5.87), O1 −2.74, O2 −2.73 (principal values −3.87, −2.41 and −1.91).", "Static permittivity, with the ions free and the cell held: 36.4. Of the 32.2 that the ions add to the mean, 10.3 comes from the vibration at 87 cm⁻¹ (kinetic energy 50% Nd, 34% Zr and 16% O), 7.75 from that at 192 cm⁻¹ (51% Zr and 43% O) and 7.42 from that at 320 cm⁻¹ (52% Zr and 39% O). The polar vibrations' mean frequency, weighted by what each adds and taken over inverse squares, is 127 cm⁻¹.", "Optical vibrations at Γ, without the longitudinal shift, run from 31 to 747 cm⁻¹, and number 63. The lowest one's kinetic energy is 99% Nd, and the highest one's 100% O. With the field that a long polar wave brings, the polar vibrations reach 664 cm⁻¹ at most, so the highest frequency is still the 747 of one that isn't polar."]}, "run_times": {"this_calculation": ["Our DFT code, B3LYP DFPT Γ-point phonons with their ground state (22 atoms, 16 k-points): 11 min on 16 vCPUs (Intel Xeon).", "Our DFT code, r²SCAN DFPT Γ-point phonons with their ground state, 2 runs (22 atoms): 79 s (16 k-points) and 3.2 min (3×3×3 k-mesh) on 16 vCPUs (AMD EPYC).", "Our DFT code, B3LYP single point (22 atoms, 2×2×2 k-mesh): 75 s on 16 vCPUs (AMD EPYC).", "Our DFT code, B3LYP DFPT permittivity and Born charges with their ground state (22 atoms, 2×2×2 k-mesh): 81 s on 16 vCPUs (AMD EPYC).", "Our DFT code, r²SCAN DFPT permittivity and Born charges with their ground state (22 atoms, 2×2×2 k-mesh): 35 s on 4 vCPUs (AMD EPYC).", "Our DFT code, r²SCAN DFPT permittivity and Born charges with their ground state (22 atoms, 3×3×3 k-mesh, 4×4×4 k-mesh for the field's response in a reduced basis): 52 s on 16 vCPUs (AMD EPYC).", "Together these used 5.1 vCPU-hours."]}}